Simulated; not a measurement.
{"formula": "TiNi", "space_group": "Pm-3m", "property": "relaxed structure and ground state", "method": {"name": "HSE06+D3", "program": "dft", "in_general": "The crystal is relaxed with density functional theory in a plane-wave PAW code, using HSE06+D3, with spin. That is HSE06, a hybrid functional with a quarter of exact exchange at short range, with the D3(BJ) correction for dispersion forces. DFT starts from a learned potential's guess (PET-MAD or PET-OMat) where that lies near the starting structure, and from the starting structure too where the guess goes far. A few collinear magnetic orders are tried wherever a moment survives, and the relaxation keeps the starting symmetry unless such an order lowers it. All this is at 0 K, for perfectly ordered crystals, without zero-point energy, spin–orbit coupling or a Hubbard U. Here r²SCAN+rVV10 relaxes each crystal first and searches its magnetic orders. HSE06+D3 then relaxes it again on a coarser k-mesh, and its energy is corrected to the usual mesh by the change that r²SCAN+rVV10 shows between the two. That leaves an error of about 2 meV per atom in an insulator, and up to 20 in a metal. Where both functionals give a crystal no moments and a gap of over 0.15 eV, and r²SCAN+rVV10 shows that the coarser mesh displaces its structure, that is corrected in the same way. D3's coefficients go by a smooth count of each atom's neighbours, in which each is weighed by its distance against the two covalent radii. That can be far from the usual coordination number, which therefore doesn't show whether they are steady. In many salts of Tl⁺, In⁺, Ge²⁺ and Mo⁶⁺ the count falls enough, as the cell swells, for the coefficients to grow. That can give a false, swollen minimum, as in rock-salt TlCl, where Tl's six bonds count as fewer than three. Its volume comes out 19% above r²SCAN+rVV10's. A ground state's report says so where that may have happened.", "caveats": ["Elemental Ni's magnetic order and energy are in doubt, since its d orbitals have several states. In our tests in HSE06, a ferromagnet of lower symmetry lay 0.05 eV per atom below the cubic one that was compared."]}, "notes": ["Elemental Ni's magnetic order and energy are in doubt, since its d orbitals have several states. In our tests in HSE06, a ferromagnet of lower symmetry lay 0.05 eV per atom below the cubic one that was compared."], "caution": "Some of these results are doubtful; see the notes after them.", "structure": {"cell": {"a": 2.969}, "sites": [["Ti", "1a", 0, 0, 0], ["Ni", "1b", 0.5, 0.5, 0.5]], "relaxed_in": "HSE06+D3", "starting_structure": "a calculated one from the Materials Project", "before_relaxation": {"space_group": "Pm-3m", "cell": {"a": 2.988}, "sites": [["Ti", "1a", 0, 0, 0], ["Ni", "1b", 0.5, 0.5, 0.5]]}}, "values": {"volume_Å3_per_atom": 13.09, "density_g_per_cm3": 6.76, "formation_energy_eV_per_atom": -0.431, "magnetic_order": "ferromagnetic", "net_spin_moment_μB_per_formula_unit": 2.0, "largest_atomic_spin_moment_μB": 1.17}, "notes_on_the_results": {"notes": ["Relaxed TiNi: space group Pm-3m, 2 atoms in the primitive cell, 13.09 Å³ per atom, 6.76 g/cm³", "Neighbours: Ti has 8 Ni at 2.57 Å and 6 Ti at 2.97 Å. Ni has 8 Ti at 2.57 Å and 6 Ni at 2.97 Å.", "Formation energy: −0.431 eV per atom, from ω-Ti (space group P6/mmm, ferrimagnetic in the lowest state that our search found in HSE06+D3, unlike the real metal; HSE06+D3 puts this form 37 meV per atom lower than hcp Ti) and ferromagnetic fcc Ni (space group Fm-3m).", "Magnetism: ferromagnetic, with a net moment of 2.00 μB per formula unit (μ₀M = 0.890 T). The moments within atomic spheres, whose radii are about 0.4 of each atom's shortest bond and so grow with it, are Ti 0.69, Ni 1.17 μB. r²SCAN+rVV10 gives smaller moments or none. These came from a start with parallel high spins in HSE06+D3, which ended 155 meV per atom below its run from r²SCAN+rVV10's state, before any atom moved. Opposed spins of that size weren't tried, so they may lie lower. HSE06+D3 didn't give both parallel and opposed spins in states that can be compared, so no energy between orders is given.", "The d or f electrons can settle in several states. Started with a U on them, they end 155 meV per atom lower than from the usual start, before HSE06+D3 moves any atom, and that state is given. The U itself isn't in the result.", "HSE06+D3 began from r²SCAN+rVV10's result, and ran on a coarser k-mesh. r²SCAN+rVV10 makes this crystal a metal, unlike HSE06+D3, so it can't correct the energy for that mesh, which may leave it off by a few meV per atom.", "r²SCAN+rVV10 had relaxed the crystal to 13.23 Å³ per atom.", "Band gap (HSE06+D3): no result, since the search for the band edges couldn't be completed."]}, "run_times": {"this_calculation": ["r²SCAN+rVV10 single point, 16 runs: from 1 s (2 atoms, 2,048 k-points, light settings) to 71 s (4 atoms, 1,024 k-points, spin-polarised, light settings) on 4 vCPUs, summing to 5.0 min.", "r²SCAN+rVV10 relaxation, 3 runs (2 atoms): from 11 s (8,788 k-points, 3 steps) to 56 s (3,456 k-points, spin-polarised, 4 steps) on 4 vCPUs, summing to 93 s.", "HSE06+D3 single point, 3 runs (2 atoms, 13×13×13 k-mesh): from 31 s to 77 s (spin-polarised) on 16 vCPUs (AMD EPYC), summing to 3.0 min.", "HSE06+D3 relaxation (2 atoms, 13×13×13 k-mesh, spin-polarised, 3 steps): 6.5 min on 16 vCPUs (Intel Xeon).", "r²SCAN+rVV10 single point with band energies (2 atoms, 13×13×13 k-mesh, bands at 288 k-points): 3 s on 4 vCPUs (AMD EPYC).", "HSE06 single point with band energies (2 atoms, 9×9×9 k-mesh, bands at 6 k-points): 40 s on 16 vCPUs (Intel Xeon).", "s-dftd3, D3 dispersion energies at several volumes (2 atoms): 1 s on 4 vCPUs (AMD EPYC).", "Together these used 3.1 vCPU-hours."]}}